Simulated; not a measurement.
{"formula": "SrS", "space_group": "Fm-3m", "property": "relaxed structure and ground state", "method": {"name": "r²SCAN", "program": "dft", "in_general": "The crystal is relaxed with density functional theory in a plane-wave PAW code, using r²SCAN, a meta-GGA functional, with spin. DFT starts from a learned potential's guess (PET-MAD or PET-OMat) where that lies near the starting structure, and from the starting structure too where the guess goes far. A few collinear magnetic orders are tried wherever a moment survives, and the relaxation keeps the starting symmetry unless such an order lowers it. All this is at 0 K, for perfectly ordered crystals, without zero-point energy, spin–orbit coupling, a Hubbard U or long-range dispersion forces."}, "structure": {"cell": {"a": 6.043}, "sites": [["Sr", "4a", 0, 0, 0], ["S", "4b", 0.5, 0.5, 0.5]], "relaxed_in": "r²SCAN", "starting_structure": "a measured one from the Crystallography Open Database", "before_relaxation": {"space_group": "Fm-3m", "cell": {"a": 6.019}, "sites": [["Sr", "4a", 0, 0, 0], ["S", "4b", 0.5, 0.5, 0.5]]}}, "values": {"volume_Å3_per_atom": 27.59, "density_g_per_cm3": 3.6, "formation_energy_eV_per_atom": -2.464, "cohesive_energy_eV_per_atom": 4.84, "band_gap_eV": 2.92, "least_direct_gap_eV": 3.4, "magnetic_order": "none"}, "measured": ["Measured at an unlisted temperature: a = 6.019 Å (Rutt et al., Chemical Communications, 2006; COD 7101265). The relaxed volume is 1.2% larger."], "notes_on_the_results": {"notes": ["Relaxed SrS: space group Fm-3m, 2 atoms in the primitive cell, 27.59 Å³ per atom, 3.60 g/cm³", "Neighbours: Sr has 6 S at 3.02 Å [SrS₆ octahedron]. S has 6 Sr at 3.02 Å.", "Formation energy: −2.464 eV per atom, from fcc Sr (space group Fm-3m, ferromagnetic in r²SCAN, unlike the real metal; the moments lower it by about 8 meV per atom) and orthorhombic S₈ (space group Fddd).", "Magnetism: no moments survive from a start with parallel spins.", "Band gap (r²SCAN): 2.92 eV, indirect, from Γ to X. The least direct gap is 3.40 eV, at X."]}, "run_times": {"this_calculation": ["r²SCAN single point, 2 runs (2 atoms): 1 s (9×9×9 k-mesh) and 3 s (6×6×6 k-mesh, spin-polarised) on 4 vCPUs (Intel Xeon).", "r²SCAN relaxation (2 atoms, 6×6×6 k-mesh, 4 steps): 2 s on 4 vCPUs (Intel Xeon).", "r²SCAN single point with band energies, 2 runs (2 atoms, 6×6×6 k-mesh): 1 s (bands at 46 k-points) and 1 s (bands at 6 k-points) on 4 vCPUs (Intel Xeon).", "Together these used 32 vCPU-seconds."]}}